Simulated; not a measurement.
{"formula": "Sr2ZnO3", "space_group": "Pnma", "property": "point defect", "of": {"defect": "Pr on Sr's site", "site": ["Sr", "4c", 0.0912, 0.25, 0.2175]}, "method": {"name": "r²SCAN supercell at one k-point, searched from several starting structures in PBEsol, corrected for its size, and set against HSE06's band edges, with the 4f electrons of Pr held in the core, as many as Pr³⁺ has", "program": "VASP 6.6.1, with our DFT code for the band edges and the permittivity, and pydefect 0.10.1 for the correction", "known_error": "This sort of defect wasn't checked systematically, but donors' levels deeper than 0.1 eV were 0.4 eV from measured ones on average, and anion vacancies' 0.6 eV; any level at which the 4f shell of Pr gains or loses an electron is missing, and so is any charge that needs one; formation energies were 0.5 eV off for Schottky and Frenkel pairs, nearly all in halides, and a like calculation of neutral oxygen vacancies was 0.8 eV off."}, "notes": ["Charges from +1 to −1 were calculated, in a supercell of 96 atoms whose images lie 10.0 Å apart. There, at one mean-value k-point, away from Γ, VASP relaxed eleven defect structures with PBEsol, and then, with r²SCAN, the best at each charge that the defect held. A relaxation stops, often at its first step in the second functional, once it is predicted to gain under 4 meV more in the first or 8 meV in the second, and that gain is counted. One that runs out of steps may have up to 50 meV left. The size correction (after Kumagai and Oba) uses a static permittivity of 12.6 to 13.7 by axis. Of two sites it is on the one that is lowest at a charge of +1, by 0.17 eV in PBEsol. Its other charges were started only there, and on another site its levels may differ.", "The remaining notes are on the crystal's structure and ground state.", "The gap in r²SCAN is typically 20 to 30% too narrow, by our tests."], "caution": "Some of these results are doubtful; see the notes after them.", "structure": {"cell": {"a": 7.222, "b": 3.485, "c": 13.917}, "sites": [["Sr", "4c", 0.0912, 0.25, 0.2175], ["Sr", "4c", 0.2196, 0.25, 0.9514], ["Zn", "4c", 0.1121, 0.25, 0.6248], ["O", "4c", 0.0197, 0.25, 0.4], ["O", "4c", 0.1655, 0.25, 0.7667], ["O", "4c", 0.363, 0.25, 0.5711]], "relaxed_in": "r²SCAN", "starting_structure": "a guess, made by putting other elements into another crystal's structure, and relaxing or resizing it with learned potentials"}, "values": {"host_band_gap_eV": 4.3, "stable_charges": [1, 0], "transition_levels": [{"charges": "+1/0", "above_valence_band_eV": 4.27, "below_conduction_band_eV": 0.03, "kind": "shallow donor"}], "formation_energy_with_fermi_level_at_valence_band_top_eV": {"+1": -2.7, "0": 1.57}, "formation_energy_with_fermi_level_in_mid_gap_eV": -0.55, "growth_for_these_energies": {"favours_the_defect": "most", "chemical_potentials_from_elements_at_0_K_eV": {"Pr": -3.9, "Sr": -2.64}, "in_equilibrium_with": ["the phases into which the crystal would decompose, in its place", "solid SrO from the Materials Project", "solid SrZnO₂ from the Materials Project", "solid Pr₂O₃ from the Materials Project", "solid Sr₄Zn₅₁ from the Materials Project"]}}, "ground_state": {"method": "r²SCAN", "program": "our DFT code", "energy_above_hull_meV_per_atom": 6, "magnetic_order": "none"}, "notes_on_the_results": {"notes": ["Aligned by the mean electrostatic potential, HSE06's valence-band top lies 0.79 eV below r²SCAN's, and its conduction-band bottom 0.22 eV above r²SCAN's, whose gap is 3.29 eV with the supercell's settings. Unless it is said below, a deep level stays put while those edges move, so its depth changes by that edge's shift.", "The level (+1/0) is shallow: no deeper state of its electron was found by a search that began in PBEsol, and a hydrogen-like model with a calculated band mass of 0.35 free-electron masses binds it by roughly 0.027 eV.", "At a charge of +1, it has 7 O at 2.47 to 2.59 Å and 2 Zn at 3.06 Å, where Sr had 7 O at 2.55 to 2.70 Å and 2 Zn at 3.05 Å.", "The competing phases have Pr only as trivalent, so a real phase with another valence could raise the defect's least cost. These energies put the crystal 6 meV per atom above its competing phases of other formulas, which is within the functional's error, so it is taken as level with them, which narrows the chemical potentials' range or fixes them.", "The 4f electrons of Pr are held in the core, so any band edge, level or trapping that they would bring is left out. At a charge of −1 the extra electrons spread widely from each of the search's usual starting structures that settled in PBEsol, whose conduction band lies too low. So four distorted starting structures were relaxed again at a k-point where that band lies 0.74 eV higher. None gave a settled structure with those electrons localised in the gap. A DX centre isn't ruled out.", "O₂ is taken as no richer than at 1000 K and 1 bar, and all else is at 0 K. With the Fermi level less than 2.70 eV above the valence-band top its energy is below zero, so it would form until it had pushed the Fermi level back.", "Only the nearest neighbours are listed, so longer bonds may be left out. HSE06 often makes so wide a gap too narrow, by a few tenths of an eV or, in the widest, by over 2 eV, so levels may lie further from one edge or both than is given, and one just inside the true gap may be missed. The edges' error also passes into the formation energies of charged states, and of those with a shallow or localised carrier."]}, "run_times": {"this_property": ["Our DFT code, r²SCAN single point (24 atoms, 30 k-points): 18 s on 4 vCPUs (AMD EPYC).", "Our DFT code, HSE06 single point (24 atoms, 24 k-points): 64 s on 16 vCPUs (AMD EPYC).", "Our DFT code, r²SCAN single point with band energies (24 atoms, 72 k-points, bands at 4 k-points): 26 s on 4 vCPUs (AMD EPYC).", "Our DFT code, r²SCAN DFPT Γ-point phonons, permittivity and Born charges with their ground state (24 atoms, 30 k-points, further k-points of its own for the field's response): 78 s on 16 vCPUs (AMD EPYC).", "pydefect, finite-size charge corrections, 15 runs: 2 to 6 s each on 4 vCPUs, summing to 50 s.", "Its runs, timed or not, include those on the perfect crystal, and any on an element, but not those behind its hull of competing phases."]}}